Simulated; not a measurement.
{"formula": "C11H20Cl3NO3", "space_group": "P2_1", "property": "band gap", "method": {"name": "HSE06, without phonons or spin–orbit coupling, but for the values that name the coupling", "program": "dft", "known_error": "In our tests on crystals of molecules or rare-gas atoms, HSE06's gap was 2 to 4.6 eV narrower than our G₀W₀'s and 3.8 narrower than one measured band gap, though 0.3 above one edge of absorption."}, "notes": ["HSE06's band edges were sought on its k-mesh, at points where the ground state's bands lie at or near their edges, and where its own levels pointed to a narrower gap. So a place that symmetry doesn't fix is usually taken from those bands, and is only rough.", "Coordinates of k are in the reciprocal axes of the conventional cell."], "values": {"band_gap_eV": 5.78, "gap_type": "direct", "valence_top_at": "near k = (0.3, 0, −0.41)", "conduction_bottom_at": "near k = (0.3, 0, −0.41)", "least_direct_gap_eV": 5.78, "band_gap_with_spin_orbit_eV": 5.78}, "structure": {"cell": {"a": 6.316, "b": 14.17, "c": 8.105, "beta": 95.5}, "sites": [["C", "2a", 0.006, 0, 0.4322], ["C", "2a", 0.0156, 0.5369, 0.0408], ["C", "2a", 0.038, 0.4637, 0.7452], ["C", "2a", 0.051, 0.132, 0.8921], ["C", "2a", 0.1277, 0.8709, 0.0309], ["C", "2a", 0.1316, 0.8931, 0.2145], ["C", "2a", 0.1506, 0.9614, 0.9322], ["C", "2a", 0.2371, 0.5128, 0.1212], ["C", "2a", 0.2612, 0.422, 0.7675], ["C", "2a", 0.4287, 0.2416, 0.4062], ["C", "2a", 0.4819, 0.6713, 0.7215], ["H", "2a", -0.0023, 0.9406, 0.5169], ["H", "2a", 0.0219, 0.3354, 0.0127], ["H", "2a", 0.0701, 0.6855, 0.0919], ["H", "2a", 0.0667, 0.1252, 0.7596], ["H", "2a", 0.1131, 0.5522, 0.5402], ["H", "2a", 0.1105, 0.8283, 0.2842], ["H", "2a", 0.1251, 0.0813, 0.1863], ["H", "2a", 0.1373, 0.5978, 0.831], ["H", "2a", 0.1415, 0.9455, 0.7997], ["H", "2a", 0.1636, 0.0321, 0.4527], ["H", "2a", 0.204, 0.1551, 0.9529], ["H", "2a", 0.2364, 0.5198, 0.2551], ["H", "2a", 0.2895, 0.9207, 0.256], ["H", "2a", 0.2885, 0.4415, 0.0961], ["H", "2a", 0.2788, 0.3754, 0.6626], ["H", "2a", 0.294, 0.3797, 0.8789], ["H", "2a", 0.3093, 0.9899, 0.9687], ["H", "2a", 0.2828, 0.7785, 0.9065], ["H", "2a", 0.3545, 0.5624, 0.0806], ["H", "2a", 0.3817, 0.4772, 0.7673], ["O", "2a", 0.3015, 0.8092, 0.0143], ["O", "2a", 0.2943, 0.6867, 0.7504], ["O", "2a", 0.3987, 0.1064, 0.2269], ["N", "2a", 0.0188, 0.5499, 0.8551], ["Cl", "2a", 0.1468, 0.2509, 0.3745], ["Cl", "2a", 0.4575, 0.8558, 0.6054], ["Cl", "2a", 0.4966, 0.6921, 0.3933]], "relaxed_in": "r²SCAN+rVV10", "starting_structure": "a measured one from the Crystallography Open Database"}, "ground_state": {"method": "r²SCAN+rVV10", "program": "dft", "energy_above_hull_meV_per_atom": 174, "band_gap_eV": 4.37, "magnetic_order": "none"}, "notes_on_the_results": {"notes": ["The valence bands are as high at Γ, to within 0.01 eV.", "Spin–orbit coupling doesn't change the gap in r²SCAN on this structure, and so is taken not to change HSE06's."]}, "run_times": {"this_property": ["HSE06 single point with band energies (76 atoms, 8 k-points, bands at 6 k-points): 48 s on 32 vCPUs (Intel Xeon).", "r²SCAN single point, 2 runs (76 atoms): 29 s (18 k-points) and 60 s (60 k-points) on 16 vCPUs (Intel Xeon).", "r²SCAN single point with band energies, 2 runs (76 atoms, 18 k-points): 47 s (bands at 22 k-points) and 56 s (bands at 47 k-points) on 16 vCPUs (Intel Xeon).", "r²SCAN+SOC single point with band energies (76 atoms, 18 k-points, with a search for the band edges over many further k-points): 5.4 min on 16 vCPUs (Intel Xeon).", "Together these used 2.7 vCPU-hours.", "Of these, the runs added for a study of the band edges with spin–orbit coupling (methods run: r²SCAN, r²SCAN+SOC) used 2.3 vCPU-hours.", "A calculation may also rest on runs that weren't added for it."]}}